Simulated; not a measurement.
{"formula": "Zr6Ge2Si", "space_group": "P-62m", "property": "relaxed structure and formation energy", "method": {"name": "r²SCAN", "program": "dft", "known_error": "On alloys and other crystals with few anions or none in our tests, it missed measured formation enthalpies by 0.05 eV per atom and volumes by 1.5% on average. Its competing phases and elements may have used any of our builds. Put on one zero, their energies agreed within 0.13 meV per atom in nine of ten, but about one magnetic run in fifty ended in another state."}, "notes": ["A learned potential took the relaxation's first steps, and DFT finished it. No distortion of lower symmetry was looked for, except any that an order of spins or orbitals brings, so the crystal may be unstable against one.", "The hull is built from a list of measured and predicted phases of these elements, in the same method. Most of those were relaxed by a learned potential and then loosely by DFT, which in a few left the potential's cell as it was.", "In our tests the cohesive energies of 22 transition metals missed by 0.4 eV per atom on average, and a compound carries its elements' errors in proportion.", "The states at the Fermi level are averaged over about 0.1 eV.", "A label such as Zr1 counts that element's sites, in the structure's order.", "The formation energy is relative to ω-Zr (lower in r²SCAN than its usual form), diamond Ge and diamond Si.", "Our list of phases has no other structure of this formula, so none was compared."], "values": {"formation_energy_eV_per_atom": -0.793, "energy_above_hull_meV_per_atom": 20, "cohesive_energy_eV_per_atom": 5.97, "band_gap_eV": 0.0, "states_at_fermi_level_per_eV_per_atom": 0.48, "unenhanced_sommerfeld_coefficient_mJ_per_K2_per_mol_of_atoms": 1.13, "density_g_per_cm3": 6.6, "volume_Å3_per_atom": 20.16, "magnetic_order": "none", "dimensions_of_bonding": 3, "is_polar": false, "nearest_neighbours_Å": {"Zr–Si": 2.67, "Zr–Ge": 2.82}, "neighbours": {"Zr1": "2 Si at 2.67 Å, 2 Ge at 2.82 Å and 8 Zr (2 at 3.19, 4 at 3.23 and 2 at 3.25 Å)", "Zr2": "4 Ge at 2.96 Å, 1 Si at 2.99 Å and 6 Zr (2 at 3.19 and 4 at 3.23 Å)", "Ge": "9 Zr (3 at 2.82 and 6 at 2.96 Å)", "Si": "9 Zr (6 at 2.67 and 3 at 2.99 Å) [tricapped trigonal prism]"}, "shortest_distances_of_other_pairs_Å": {"Ge–Ge": 3.81, "Si–Si": 3.81}, "lowest_mixture_of_other_formulas": [{"formula": "Zr2Ge", "space_group": "I4/mcm", "share_of_atoms": 0.667, "formation_energy_eV_per_atom": -0.806, "structure_is_by_analogy": true}, {"formula": "Zr2Si", "space_group": "I4/mcm", "share_of_atoms": 0.333, "formation_energy_eV_per_atom": -0.827, "structure_is_from": "the Materials Project"}], "energy_above_that_mixture_meV_per_atom": 20}, "structure": {"cell": {"a": 7.413, "c": 3.813}, "sites": [["Zr", "3f", 0.2529, 0, 0], ["Zr", "3g", 0.5973, 0, 0.5], ["Ge", "2c", "1/3", "2/3", 0], ["Si", "1b", 0, 0, 0.5]], "relaxed_in": "r²SCAN", "before_relaxation": {"source": "a calculated one from the Open Quantum Materials Database", "space_group": "P-62m", "cell": {"a": 7.442, "c": 3.801}, "sites": [["Zr", "3f", 0.2543, 0, 0], ["Zr", "3g", 0.5986, 0, 0.5], ["Ge", "2c", "1/3", "2/3", 0], ["Si", "1b", 0, 0, 0.5]]}}, "notes_on_the_results": {"notes": ["The relaxed crystal is itself among the listed phases, one from OQMD.", "No lower state came from starting with parallel spins."]}, "run_times": {"relaxation_and_ground_state": ["The learned potential PET-MAD, first guess at the structure, which DFT may not use (9 atoms): 10 s on 4 vCPUs (AMD EPYC).", "r²SCAN single point, 5 runs (9 atoms): from 10 s (225 k-points, light settings) to 22 s (637 k-points) on 4 vCPUs (AMD EPYC), summing to 82 s.", "r²SCAN relaxation (9 atoms, 250 k-points, 6 steps): 26 s on 4 vCPUs (AMD EPYC).", "r²SCAN single point with band energies (9 atoms, 270 k-points, bands at 128 k-points): 12 s on 16 vCPUs (AMD EPYC).", "Together these used 11 vCPU-minutes."]}}